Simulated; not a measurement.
{"formula": "SnS2", "space_group": "P-3m1", "property": "band gap under pressure", "method": {"name": "r²SCAN+rVV10, from cells of slightly less and more volume with the shape and atoms relaxed, at 0 K", "program": "dft", "known_error": "In our tests of r²SCAN on nine mostly stiff crystals without moments, the gap's dE/d ln V was on average 1.0 eV from the measured one and its dE/dP 7 meV per GPa, though a soft crystal's error per GPa can be many times that."}, "notes": ["Its molecules, chains or layers are only weakly bound to one another, so the modulus, and any slope per GPa, is rough.", "The slopes leave out spin–orbit coupling, which can change them.", "The remaining notes are on the crystal's structure and ground state.", "The gap in r²SCAN+rVV10 is typically 20 to 30% too narrow, by our tests."], "caution": "Some of these results are doubtful; see the notes after them.", "structure": {"cell": {"a": 3.661, "c": 5.965}, "sites": [["Sn", "1a", 0, 0, 0], ["S", "2d", "1/3", "2/3", 0.2455]], "relaxed_in": "r²SCAN+rVV10", "starting_structure": "a calculated one from the Materials Project"}, "values": {"gap_slope_with_pressure_meV_per_GPa": null, "gap_slope_with_log_volume_eV": null, "least_direct_gap_slope_with_log_volume_eV": -0.82, "hydrostatic_bulk_modulus_GPa": 25.0}, "measured": ["Measured: bulk modulus 27.9 GPa.", "Measured: bulk modulus 29 GPa (berndtite, single crystal, linear P-V fit to 5 GPa, static compression)."], "ground_state": {"method": "r²SCAN+rVV10", "program": "dft", "energy_above_hull_meV_per_atom": 0, "band_gap_eV": 1.73, "band_gap_with_spin_orbit_eV": 1.73, "magnetic_order": "none"}, "notes_on_the_results": {"notes": ["With 2% less and more volume (steps of 0.02 in ln V), and the shape and atoms relaxed, the pressure changes by +0.56 and −0.44 GPa, which is a bulk modulus of 25.0 GPa. Each 1% of volume changes a by 0.09% and c by 0.82%.", "The r²SCAN+rVV10 gap changes by −78 meV when squeezed and by +63 meV when stretched. Those make no single slope, as the top of the valence bands moves to another k-point when squeezed. The squeezed side alone gives a dE/d ln V of 3.89 eV and the stretched side 3.13, and neither counts as a result.", "The least direct gap changes by +19 meV when squeezed and by −14 meV when stretched, so its dE/d ln V is −0.82 eV and its dE/dP is 33.0 meV per GPa.", "A slope of under 1 eV in the volume is within the method's error, so even its sign is unsure."]}, "run_times": {"this_property": ["r²SCAN+rVV10 relaxation in a fixed cell, 5 runs (3 atoms, 700 k-points): from 6 s to 14 s (both of those: 3 steps) on 4 vCPUs, summing to 46 s.", "r²SCAN+rVV10 single point with band energies, 3 runs (3 atoms): from 2 s (196 k-points, bands at 67 k-points) to 4 s (144 k-points, bands at 43 k-points) on 4 vCPUs (AMD EPYC), summing to 8 s.", "Together these used 3.6 vCPU-minutes."]}}